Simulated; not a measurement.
{"formula": "CuMgVO4", "space_group": "Cmcm", "property": "surface energy and band edges", "of": {"face": "(0 1 0)", "termination": "2 O, with Cu at 0.82 Å beneath it as cut"}, "method": {"name": "r²SCAN on a slab, with HSE06 for the band edges that are marked so", "program": "dft", "known_error": "In our tests on ten faces, ionisation energies were on average 0.4 eV off in HSE06 and 0.8 in r²SCAN, and up to 1.1 and 1.7 too low (MgO), and seven faces' affinities 0.3 and 0.4 eV off on average, and up to 0.9 and 1.2; the surface energy is untested."}, "notes": ["The cut isn't flat, but goes round some atoms.", "The cut breaks 11.2 Mg–O (2.09 Å) bonds per nm², for the two new faces together.", "The slab is bare and stoichiometric. A learned potential (PET-OMat) chose its cut and starting positions, from which r²SCAN relaxed it, with its middle held. A reconstruction may have been missed.", "The remaining notes are on the crystal's structure and ground state.", "r²SCAN binds monovalent Cu in oxides too weakly against divalent Cu and the metal, by about 0.1 eV for each Cu atom in our test against measurement. So it makes Cu₂O unstable against CuO and Cu, though the real one is stable.", "r²SCAN puts Cu's and Ag's filled d levels too high, so such a compound's gap is typically 0.8 to 1.5 eV too narrow, and can close."], "values": {"surface_energy_J_per_m2": 0.59, "ionisation_energy_eV": 5.82, "electron_affinity_eV": 4.46, "ionisation_energy_hse06_eV": 6.76, "electron_affinity_hse06_eV": 4.12, "gap_at_face_eV": 1.35, "tensile_surface_stress_averaged_over_directions_N_per_m": 1.5, "outer_atoms_move_out_from_slab_middle_A": {"O": 0.04}}, "structure": {"cell": {"a": 5.7, "b": 8.624, "c": 6.246}, "sites": [["Cu", "4c", 0, 0.3362, 0.25], ["Mg", "4a", 0, 0, 0], ["V", "4c", 0, 0.6436, 0.25], ["O", "8f", 0, 0.2412, 0.5299], ["O", "8g", 0.2479, 0.0231, 0.25]], "relaxed_in": "r²SCAN", "starting_structure": "a calculated one from the Materials Project", "slab": {"atoms": 70, "thickness_A": 21.6, "surface_cell": {"a": 5.7, "b": 6.25, "gamma": 90.0}}}, "ground_state": {"method": "r²SCAN", "program": "dft", "energy_above_hull_meV_per_atom": 19, "magnetic_order": "none"}, "run_times": {"this_property": ["The learned potential PET-OMat, first guess at the structure, which DFT may not use (14 atoms): 11 s on 4 vCPUs (Intel Xeon).", "The learned potential PET-OMat, screening and relaxations of candidate slabs, 3 runs (at most 128 atoms): from 2.9 min (1 face) to 10 min (13 faces) on 16 vCPUs (AMD EPYC), summing to 16 min.", "r²SCAN relaxation in a fixed cell, 6 runs (cell with vacuum): from 16 s (42 atoms, 9 k-points, 6 steps) to 1.9 min (140 atoms, 4 k-points, 7 steps) on 16 vCPUs (AMD EPYC), summing to 5.8 min.", "r²SCAN single point, 5 runs: from 11 s (14 atoms, 96 k-points) to 50 s (42 atoms, 16 k-points, cell with vacuum) on 4 vCPUs (AMD EPYC), summing to 2.0 min.", "r²SCAN single point, 7 runs (cell with vacuum): from 17 s (56 atoms, 6 k-points) to 72 s (140 atoms, 6 k-points) on 16 vCPUs (AMD EPYC), summing to 4.3 min.", "r²SCAN single point with band energies, 3 runs (cell with vacuum): from 49 s (70 atoms, 16 k-points, bands at 22 k-points) to 2.5 min (140 atoms, 6 k-points, bands at 17 k-points) on 16 vCPUs (AMD EPYC), summing to 5.0 min.", "r²SCAN single point with band energies, 2 runs (14 atoms, bands at 1 k-point): 7 s (48 k-points) and 12 s (180 k-points) on 4 vCPUs (AMD EPYC).", "HSE06 single point with band energies (14 atoms, 180 k-points, bands at 3 k-points): 42 s on 16 vCPUs (AMD EPYC).", "HSE06 single point, 2 runs (6 k-points, cell with vacuum): 3.9 min (42 atoms) and 24 min (56 atoms) on 16 vCPUs (AMD EPYC).", "HSE06 single point (84 atoms, 4 k-points, cell with vacuum): 26 min on 32 vCPUs (AMD EPYC).", "Together these used 30 vCPU-hours.", "These runs were for 3 cuts of its faces together."]}}